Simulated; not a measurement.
{"subject": "Segregation of Mg to the coincidence interface of Mo(110) with Ru(0001)", "series": ["Guests at the coincidence interface of Mo(110) with Ru(0001), in which the guest changes", "Mg at the interfaces of Mo (bcc), in which the other material or the faces that meet changes"], "method": "Plane-wave PAW r²SCAN, at a cutoff of 450 eV, with no spin–orbit coupling, zero-point energy or entropy. The periodic cell has 154 sites and one guest for every 1.05 nm² of the interface, 9.5 Å from its images. Its size is fixed, and its second interface, whose atoms are held, is 13.3 Å away across the Mo. The learned potential PET-MAD proposed forms at the interface from 33 starts. r²SCAN relaxed 7 of those forms, mostly the likeliest to be lowest. The perfect crystal, in a cell of 128 sites, was searched likewise. The starts had the guest both on sites and in holes, and an atom that it replaces goes to the perfect crystal. A guest beside a vacancy wasn't tried, and a large one may lie lower there. Nor was it tried on the sites of the Ru or inside that, where it may lie lower. Relaxations ran to 0.015 eV/Å, looser than the program's default, on 4 k-points with a Gaussian smearing of 0.25 eV. Each energy is a single point on 24 k-points, at a smearing of 0.15 eV, with a search for lower electronic states, extrapolated to no smearing. In those the program solves a few k-points and interpolates to the rest, which isn't its default, and the search's trials take a coarser mesh. The other cells' meshes are about as dense. The other methods are such single points on r²SCAN's lowest structures, scaled to their own volume of Mo: PBEsol (360 eV, lengths × 0.9932) and RPBE (360 eV, lengths × 1.008). Neighbours are an element's atoms up to 1.25 times as far as its nearest. A segregation energy is a form's energy less that of the guest's lowest form in the perfect crystal, so a negative one means that the interface binds it. Whether the guest would dissolve or precipitate isn't tested.", "known_errors": "In our tests on 6 cases at interfaces, twice the area moved the lowest segregation energy by 0.04 eV on average (8% of the mean size, and at most 0.11 eV), and the change in the work of separation by 0.07 eV on average (8% of the mean size, and at most 0.18 eV). Harder searches on other potentials found a form over 0.05 eV lower, in the bulk or at the interface, in none of 20 random cases, and on the faces in 4 of 20. None of those tests had a compound wire or SiO2. ", "lab_check": "Too few measurements could be compared to pass or fail our segregation energies at interfaces. Against the only one, a loosely measured enthalpy at Al's interface with Al₂O₃, r²SCAN bound the guest too weakly, by 57% of the measured size.", "clean_interface": {"method": "r²SCAN", "surface_cells_of_wire_and_partner": [15, 16], "angle_between_their_shortest_lattice_vectors_deg": 24.7, "wire_strain_percent": 0, "partner_principal_strains_percent": [3.0, 0.9], "wire_thickness_A": 13.3, "partner_thickness_A": 8.6, "wire_atoms_in_a_full_layer": 15, "wire_atoms_added_at_the_interface": 0, "wires_outer_layers": [{"atoms": 15, "spacing_from_the_partners_first_layer_A": 2.27}], "pairs_across_the_interface": {"Mo-Ru": {"shortest_A": 2.43, "within_3.6_A": {"pairs_per_nm2": 51.3, "mean_A": 2.94}}}, "work_of_separation_J_m2": 4.95, "work_of_parting_one_layer_within_the_wire_J_m2": 5.99, "found_by": "learned potentials' searches over translations and the number of the wire's atoms, with the lowest forms relaxed in r²SCAN. The orientation and termination were chosen, and the interface was kept sharp."}, "in_the_perfect_crystal": [{"form": "in place of Mo", "r²SCAN": {"site_without_the_guest": {"neighbours": "14 Mo at a mean 2.91 Å", "Voronoi_volume_A3": 15.6}, "guest_to_neighbours_A": {"Mo": [2.78, 2.78, 2.78, 2.78, 2.78, 2.78, 2.78, 2.78, 3.12, 3.12, 3.12, 3.12, 3.12, 3.12]}, "guest_Voronoi_volume_A3": 16.1, "largest_move_of_the_host_A": 0.05, "guest_Bader_charge_e": 1.56}}], "at_the_interface": [{"form": "in place of Mo, 1.1 Å from the plane", "such_places_per_nm2": 1.9, "r²SCAN": {"site_without_the_guest": {"neighbours": "1 Ru at a mean 2.43 Å and 10 Mo at a mean 2.90 Å", "Voronoi_volume_A3": 15.9}, "guest_to_neighbours_A": {"Ru": [2.5], "Mo": [2.71, 2.76, 2.78, 2.82, 2.83, 2.88, 3.03, 3.07, 3.13, 3.18]}, "guest_Voronoi_volume_A3": 16.6, "largest_move_of_the_host_A": 0.13, "guest_Bader_charge_e": 1.55, "segregation_energy_eV": -0.4}}, {"form": "in place of Mo, 1.2 Å from the plane", "such_places_per_nm2": 0.95, "r²SCAN": {"site_without_the_guest": {"neighbours": "3 Ru at a mean 2.78 Å and 10 Mo at a mean 2.89 Å", "Voronoi_volume_A3": 15.6}, "guest_to_neighbours_A": {"Ru": [2.56, 2.89, 2.9], "Mo": [2.75, 2.81, 2.82, 2.82, 2.85, 2.85, 2.96, 3.14, 3.14, 3.18]}, "guest_Voronoi_volume_A3": 16.3, "largest_move_of_the_host_A": 0.11, "guest_Bader_charge_e": 1.57, "segregation_energy_eV": -0.37}}, {"form": "in place of Mo, 1.1 Å from the plane", "such_places_per_nm2": 1.9, "r²SCAN": {"site_without_the_guest": {"neighbours": "3 Ru at a mean 2.82 Å and 10 Mo at a mean 2.91 Å", "Voronoi_volume_A3": 15.8}, "guest_to_neighbours_A": {"Ru": [2.61, 2.71, 3.14], "Mo": [2.77, 2.78, 2.79, 2.82, 2.88, 2.88, 3.06, 3.15, 3.15, 3.17]}, "guest_Voronoi_volume_A3": 16.4, "largest_move_of_the_host_A": 0.07, "guest_Bader_charge_e": 1.57, "segregation_energy_eV": -0.36}}, {"form": "in place of Mo, 1.1 Å from the plane (the roomiest site)", "such_places_per_nm2": 0.95, "r²SCAN": {"site_without_the_guest": {"neighbours": "1 Ru at a mean 2.43 Å and 10 Mo at a mean 2.90 Å", "Voronoi_volume_A3": 15.9}, "guest_to_neighbours_A": {"Ru": [2.5], "Mo": [2.71, 2.78, 2.78, 2.8, 2.87, 2.87, 3.0, 3.1, 3.1, 3.22]}, "guest_Voronoi_volume_A3": 16.6, "largest_move_of_the_host_A": 0.09, "guest_Bader_charge_e": 1.55, "segregation_energy_eV": -0.3}}, {"form": "in place of Mo, 1.1 Å from the plane", "such_places_per_nm2": 1.9, "r²SCAN": {"site_without_the_guest": {"neighbours": "2 Ru at a mean 2.72 Å and 10 Mo at a mean 2.90 Å", "Voronoi_volume_A3": 15.7}, "guest_to_neighbours_A": {"Ru": [2.52, 2.94, 3.11], "Mo": [2.73, 2.75, 2.82, 2.82, 2.84, 2.85, 3.06, 3.09, 3.2, 3.21]}, "guest_Voronoi_volume_A3": 16.4, "largest_move_of_the_host_A": 0.1, "guest_Bader_charge_e": 1.56, "segregation_energy_eV": -0.22}}, {"form": "in place of Mo, 1.1 Å from the plane", "such_places_per_nm2": 1.9, "r²SCAN": {"site_without_the_guest": {"neighbours": "3 Ru at a mean 2.82 Å and 10 Mo at a mean 2.90 Å", "Voronoi_volume_A3": 15.6}, "guest_to_neighbours_A": {"Ru": [2.54, 2.91, 2.98], "Mo": [2.74, 2.75, 2.79, 2.8, 2.81, 2.84, 3.07, 3.15, 3.19, 3.24]}, "guest_Voronoi_volume_A3": 16.2, "largest_move_of_the_host_A": 0.1, "guest_Bader_charge_e": 1.56, "segregation_energy_eV": -0.19}}, {"form": "in place of Mo, 1.1 Å from the plane (the tightest site)", "such_places_per_nm2": 1.9, "r²SCAN": {"site_without_the_guest": {"neighbours": "3 Ru at a mean 2.77 Å and 10 Mo at a mean 2.89 Å", "Voronoi_volume_A3": 15.3}, "guest_to_neighbours_A": {"Ru": [2.61, 2.79, 2.85], "Mo": [2.74, 2.75, 2.76, 2.78, 2.8, 2.83, 3.1, 3.16, 3.2, 3.21]}, "guest_Voronoi_volume_A3": 16.0, "largest_move_of_the_host_A": 0.1, "guest_Bader_charge_e": 1.57, "segregation_energy_eV": -0.16}}], "lowest_form": {"segregation_energy_eV": {"r²SCAN": -0.4, "PBEsol": -0.35, "RPBE": -0.36}, "agreement": "The methods agree on the sign. In r²SCAN, PBEsol and RPBE the interface binds the guest. They span 0.05 eV, or 13% of the largest."}, "cohesion": {"method": "The cell is parted between its two materials by 13 Å of vacuum, with a dipole correction, and relaxed. The change in the work of separation is the guest's energy on the faces less that in its lowest form at the interface (Rice and Wang's measure), so a positive one strengthens it and a negative one embrittles it. This is ideal brittle parting, with no plasticity, and it matters only as far as the guest gathers there. r²SCAN relaxed 4 of the potential's forms on the faces. The two materials stay joined at the cell's second interface.", "lab_check": "This sort missed its lab check, of the sign of a guest's effect on adhesion. With the guest in the lowest form that counted on either face, r²SCAN (in some cases r²SCAN+rVV10) had the right sign in 12 of 13 cases where it lowers a measured adhesion, and in 6 of 11 where it raises one (3 of 11 before we found values on oxides' faces unsound, and stopped counting them). With the guest kept on the wire's face those were 9 of 13 and 9 of 11. Most of the measurements are loose, and a bare face can be far more reactive than a real one.", "with_the_guest_on_the_face_of_the_wire": {"form": "in place of Mo, 0.5 Å beyond the outermost plane of the face of Mo", "r²SCAN": {"site_without_the_guest": {"neighbours": "10 Mo at a mean 2.87 Å"}, "guest_off_that_site_A": 0.45, "guest_to_neighbours_A": {"Mo": [2.89, 2.89, 2.9, 2.9, 3.02, 3.02, 3.17, 3.17, 3.36, 3.36]}, "largest_move_of_the_host_A": 0.13, "guest_Bader_charge_e": 1.41, "change_in_work_function_eV": -0.03, "segregation_energy_eV": -1.3}, "change_in_work_of_separation_eV_per_guest": {"r²SCAN": -0.9, "PBEsol": -0.99, "RPBE": -0.85}, "at_this_coverage": {"r²SCAN": {"J_m2": -0.14, "percent_of_the_clean_work": -2.8}}, "agreement": "The methods agree on the sign. In r²SCAN, PBEsol and RPBE it lowers the work of this parting, which isn't the easiest. They span 0.14 eV, or 14% of the largest."}, "with_the_guest_on_the_face_of_the_other_material": {"form": "added, 2.1 Å beyond the outermost plane of the face of Ru", "r²SCAN": {"guest_to_neighbours_A": {"Ru": [2.66, 2.66, 2.68]}, "largest_move_of_the_host_A": 0.08, "guest_Bader_charge_e": 1.21, "change_in_work_function_eV": -0.76, "segregation_energy_eV": -1.58}, "change_in_work_of_separation_eV_per_guest": {"r²SCAN": -1.18, "PBEsol": -1.32, "RPBE": -1.02}, "at_this_coverage": {"r²SCAN": {"J_m2": -0.18, "percent_of_the_clean_work": -3.6}}, "agreement": "The methods agree on the sign. In r²SCAN, PBEsol and RPBE it lowers the work of separation of the interface. They span 0.30 eV, or 23% of the largest."}}, "structure": {"about": "The lowest form at the interface, relaxed in r²SCAN, in Å, from the guest outwards. The interface is normal to z.", "cell": [[-5.457, -7.718, 0.0], [11.824, -2.573, 0.0], [-0.055, -0.078, 21.991]], "atoms": "Mg 0.00 0.00 0.00; Ru 0.54 0.20 2.43; Mo -0.84 -1.27 -2.24; Mo -2.76 0.01 0.02; Mo 0.99 1.34 -2.23; Mo 1.07 -2.61 0.03; Mo -0.85 2.70 0.05; Mo 2.88 0.01 0.03; Mo -1.71 -2.50 0.03; Mo -1.72 1.30 -2.18; Mo 1.88 -1.23 -2.18; Mo 1.88 2.56 0.01; Ru -2.04 -0.95 2.32; Ru -1.83 1.69 2.21; Ru 0.14 -2.58 2.32; Ru 2.63 -1.42 2.28; Ru 0.68 2.90 2.32; Ru 2.95 1.35 2.28; Mo -3.54 2.56 0.03; Mo -3.57 -1.25 -2.20; Mo 0.07 -3.82 -2.21; Mo 0.07 0.04 -4.44; Mo 0.07 3.90 -2.21; Mo 3.71 -2.54 0.05; Mo 3.72 1.32 -2.20; Ru -1.12 0.33 4.42; Ru 1.11 -1.31 4.42; Ru 1.40 1.50 4.42; Ru -4.28 0.68 2.29; Ru -2.36 -3.72 2.19; Mo -2.65 -3.82 -2.21; Mo -4.48 1.33 -2.20; Mo -2.66 0.05 -4.43; Mo -4.44 -2.65 0.02; Mo 0.99 -2.53 -4.43; Mo -2.65 3.90 -2.20; Mo -0.85 2.62 -4.43; Mo 2.82 -3.82 -2.21; Mo 2.80 0.04 -4.43; Mo 4.56 2.62 0.03; Ru -1.40 -2.43 4.45; Ru -1.61 4.42 2.36; Mo 4.64 -1.25 -2.20; Ru 2.54 -4.13 2.22; Mo -1.75 -2.53 -4.43; Mo -5.40 0.02 0.04; Ru -0.92 3.02 4.46; Mo 1.89 2.61 -4.43; Ru -4.60 -1.95 2.35; Mo 5.60 0.13 0.02; Ru 5.12 -0.45 2.33; Ru 3.59 -0.16 4.42; Ru -3.60 -0.76 4.42; Ru -4.17 3.46 2.30; Ru -3.40 1.98 4.42; Ru 0.93 -4.00 4.39; Mo -3.56 2.61 -4.42; Ru 3.43 -2.86 4.43; Mo 3.71 -2.52 -4.41; Ru 3.90 2.60 4.41; Ru 5.55 2.37 2.30; Ru 0.49 0.20 6.51; Mo -6.29 -1.25 -2.19; Mo -4.48 -2.53 -4.42; Mo -0.84 -1.24 -6.65; Ru -3.88 -3.50 4.41; Mo 0.97 1.33 -6.66; Ru -2.02 -0.98 6.51; Mo 4.62 2.62 -4.43; Mo 6.44 1.33 -2.22; Ru -1.83 1.74 6.49; Mo -5.38 0.05 -4.43; Mo -1.76 1.33 -6.66; Ru 0.21 -2.61 6.51; Mo 1.89 -1.23 -6.65; Mo 5.53 0.05 -4.43; Ru 0.67 2.92 6.51; Ru -3.19 4.69 4.40; Ru 2.69 -1.46 6.50; Ru -6.79 -0.54 2.30; Ru 3.01 1.30 6.47; Ru -5.90 0.77 4.42; Ru 6.11 0.92 4.40; Mo -7.19 -2.47 0.05; Mo -3.57 -1.24 -6.66; Mo 0.06 -3.81 -6.65; Mo 0.06 3.91 -6.65; Mo 3.70 1.34 -6.65; Mo 7.33 2.57 -0.01; Ru -4.32 0.70 6.47; Ru -2.30 -3.72 6.49; Ru -6.15 -1.96 4.43; Ru -1.61 4.47 6.52; Ru 2.53 -4.14 6.46; Mo -2.67 -3.81 -6.66; Mo -4.48 1.34 -6.65; Mo 2.80 -3.81 -6.65; Mo -2.66 3.91 -6.65; Ru -4.52 -2.05 6.51; Mo 4.62 -1.23 -6.66; Ru 5.19 -0.37 6.48; Ru -4.11 3.40 6.50; Ru -1.06 0.28 8.61; Ru 1.02 -1.26 8.59; Mo -7.20 -2.52 -4.43; Ru 1.50 1.53 8.57; Ru 5.48 2.40 6.50; Mo 0.06 0.05 -8.87; Mo 7.35 2.62 -4.43; Ru -1.39 -2.45 8.69; Mo -6.30 -1.23 -6.65; Ru -0.92 3.01 8.69; Mo 0.98 -2.52 -8.87; Mo -2.68 0.05 -8.88; Mo -0.85 2.62 -8.88; Mo 2.79 0.06 -8.88; Ru -3.59 -0.67 8.57; Ru 3.64 -0.19 8.61; Mo 6.43 1.34 -6.66; Mo -1.76 -2.52 -8.88; Ru -6.82 -0.52 6.50; Mo 1.88 2.62 -8.88; Ru -3.41 2.02 8.66; Ru 0.97 -4.03 8.59; Ru 3.47 -2.82 8.73; Ru 3.96 2.59 8.66; Mo 3.70 -2.51 -8.87; Mo -3.58 2.63 -8.89; Ru -3.91 -3.49 8.61; Mo -4.49 -2.52 -8.87; Ru -3.19 4.70 8.59; Mo 4.61 2.63 -8.89; Mo -5.39 0.06 -8.88; Mo 5.52 0.07 -8.88; Ru -5.92 0.78 8.61; Ru 6.09 0.87 8.56; Ru -6.06 -2.05 8.59; Mo 0.83 1.21 10.88; Mo -0.89 -1.28 10.91; Mo -1.84 1.29 10.87; Mo 1.91 -1.30 10.89; Mo 3.62 1.26 10.86; Mo -3.67 -1.40 10.88; Mo -0.02 -3.86 10.90; Mo 0.02 3.87 10.91; Mo -7.22 -2.51 -8.87; Mo 7.34 2.64 -8.85; Mo -4.55 1.24 10.86; Mo -2.70 -3.89 10.87; Mo -2.71 3.82 10.90; Mo 4.57 -1.27 10.89; Mo 2.71 -3.91 10.89; Mo -6.39 -1.22 10.89; Mo 6.43 1.36 10.90"}, "run_times": ["relaxations with the learned potential PET-MAD, which propose the guest's sites, 3 runs (128 to 154 atoms): 81 to 227 s each on 16 vCPUs (AMD EPYC, Intel Xeon).", "r²SCAN relaxation, 13 runs (128 to 154 atoms): 177 to 1,366 s each on 8 vCPUs (AMD EPYC, Intel Xeon).", "r²SCAN single point, with a search for lower electronic states, in the DFT code, 9 runs (128 to 154 atoms): 340 to 2,029 s each on 16 vCPUs (AMD EPYC, AMD EPYC 9755, Intel Xeon).", "r²SCAN single point, with a search for lower electronic states, in the DFT code, 4 runs (128 to 155 atoms): 39 to 107 s each on one H100.", "PBEsol stresses of the perfect crystal, for its lattice, in the DFT code (1 atoms): 5 s on 16 vCPUs (AMD EPYC).", "PBEsol single point, with a search for lower electronic states, in the DFT code, 2 runs (128 to 154 atoms): 241 to 605 s each on 16 vCPUs (AMD EPYC, Intel Xeon).", "PBEsol single point, with a search for lower electronic states, in the DFT code (128 atoms): 25 s on one H200.", "RPBE stresses of the perfect crystal, for its lattice, in the DFT code (1 atoms): 4 s on 16 vCPUs (AMD EPYC).", "RPBE single point, with a search for lower electronic states, in the DFT code, 2 runs (128 to 154 atoms): 223 to 1,498 s each on 16 vCPUs (Intel Xeon).", "RPBE single point, with a search for lower electronic states, in the DFT code (128 atoms): 15 s on one H200.", "PBEsol single point, with a search for lower electronic states, in the DFT code, 4 runs (154 to 155 atoms): 27 to 40 s each on one H100.", "RPBE single point, with a search for lower electronic states, in the DFT code, 4 runs (154 to 155 atoms): 28 to 46 s each on one H100.", "r²SCAN relaxation (154 atoms): 15 s on one H200.", "r²SCAN relaxation, 5 runs (154 to 155 atoms): 16 to 22 s each on one H100.", "r²SCAN single point, with a search for lower electronic states, in the DFT code (154 atoms): 91 s on one H200."]}